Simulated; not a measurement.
{"subject": "Diffusion of one Bi adatom at a close-packed step of Cu(100)", "series": ["Adatoms at a close-packed step of Cu(100), in which the adatom changes", "Bi adatoms at a close-packed step of metals' fcc (100) faces, in which the substrate's metal changes"], "substrate": "The cell has Cu₈₀ and one adatom, in 10.07 × 11.54 Å at 84°, and is 22.9 Å high. It was cut from the fcc crystal (a = 3.561 Å in r²SCAN+rVV10), with close-packed rows along x, and its lowest 40 atoms are held. The slab is the vicinal (9 1 1) face, whose straight steps have no kinks and lie only four or five rows apart. The clean slab was relaxed in each semilocal method, also from one random shake, which found nothing lower by over 0.02 eV. No other reconstruction was tried, whatever the real face does.", "method": {"r²SCAN+rVV10": "Plane-wave PAW in the DFT code, with a cutoff of 450 eV (the middle of a smooth one), 3 × 3 k-points centred on Γ, Gaussian smearing of 0.15 eV extrapolated to zero, and a dipole correction. Sites and saddles were run without spin, unless a test of each found a lower magnetic state. Each site and saddle is converged to 0.03 eV/Å on DFT's own forces, and each saddle's DFT curvature along its path is negative or nearly zero, unless a doubt says otherwise. Forces had an SCF tolerance of 1e-6 eV an atom, which is looser than the default. Each energy had the default, and the program's search for lower electronic states.", "PBEsol": "Converged in the same way at its own lattice constant (+0.1%), with a cutoff of 420 eV. Its points began at r²SCAN+rVV10's, and it had no search of its own for other sites or paths.", "RPBE": "Converged in the same way at its own lattice constant (+3.2%), with a cutoff of 420 eV. Its points began at r²SCAN+rVV10's, and it had no search of its own for other sites or paths.", "search": "The learned potential PET-MAD-S v1.6.0, corrected to this case's 23 r²SCAN+rVV10 points, proposed the structures. From 19 unlike places it found 4 sites and traced 6 paths between sites, and 1 exchange with one surface atom, of which DFT followed the lowest if it came within about 0.6 eV of the hops. Every energy here is DFT's, but which sites a saddle joins, and the stability of each point in other directions, rest on that corrected potential.", "left_out": "The energies have no zero-point or thermal part, and no spin–orbit coupling. The cell is neutral, and the surface has no defects but those named."}, "known_errors": ["Against 5 measured barriers along steps, r²SCAN+rVV10's median error is 35% (0.27 eV), and against 10 measured Ehrlich–Schwoebel barriers it is 0.15 eV (120% of their mean size), with 0.68 eV the worst. PBEsol's are 39% and 136%, and RPBE's 30% and 98%. Always guessing the median measured value would err by 18% and 0.05 eV (44%), so both miss our marks. It was noticed afterwards that one measured descent probably counts from a trap at the step's brink. Counted so, r²SCAN+rVV10's median error falls to 0.10 eV (85%), which still misses. Real steps have kinks, at which descent can be easier. On flat faces, mostly of metals, r²SCAN+rVV10's barriers have a median error of 26% against 87 measurements, which misses our mark of 20%.", "Against 26 measured adsorption energies of metal atoms, nearly all on metals, r²SCAN+rVV10's median error is 26% (0.53 eV; always guessing the measured median gives 15%), and it binds too strongly in 21. That misses our mark of 10%.", "A harder search from other starts, begun on another potential, was made for 7 random cases of this sort (1 slower one had not ended, and may do worse). It changed none of 27 barriers by over 0.03 eV, and 1 more had a value in only one of the searches. Rearranged structures are only met by chance, and it met one over 0.1 eV below the usual search's lowest in none of those cases.", "In 4 random cases at steps, one more layer with a finer k-mesh and more vacuum changed barriers by a mean of 0.02 eV (4% of their mean size) and at most 0.05 eV, and adsorption energies by a mean of 0.01 eV (1% or less of their mean size) and at most 0.01 eV. It changed one case's Ehrlich–Schwoebel barriers by more, from +0.09 to -0.06 eV by a hop, and from -0.07 to -0.16 by exchange. Wider terraces weren't tried. "], "meanings": "An adsorption energy is from the clean slab and the free atom, and is negative where the atom binds. The terrace's hop runs along the step, between the first and second rows behind the edge's own. A barrier for descending counts from the lowest site at the brink, or from the terrace's if the brink has none. An Ehrlich–Schwoebel barrier is the descent's saddle less that of the terrace's hop. In an exchange the adatom takes the place of an atom of the edge, and pushes it out to the step's foot. Exchange on the terrace and along the foot isn't covered, though on some (100) faces it is the terrace's easier move.", "energies_eV": {"barrier for hopping on the terrace": {"r²SCAN+rVV10": 0.547, "PBEsol": 0.549, "RPBE": 0.502}, "barrier for hopping along the step's foot": {"r²SCAN+rVV10": 0.242, "PBEsol": 0.238, "RPBE": 0.208}, "barrier for descending by a hop": {"r²SCAN+rVV10": 1.071, "PBEsol": 1.075, "RPBE": 0.931}, "Ehrlich–Schwoebel barrier, by a hop": {"r²SCAN+rVV10": 0.488, "PBEsol": 0.482, "RPBE": 0.37}, "barrier for descending by exchange": {"r²SCAN+rVV10": 0.593, "PBEsol": 0.6, "RPBE": 0.51}, "Ehrlich–Schwoebel barrier, by exchange": {"r²SCAN+rVV10": 0.009, "PBEsol": 0.007, "RPBE": -0.05}, "energy at the step's foot, from the terrace": {"r²SCAN+rVV10": -0.369, "PBEsol": -0.37, "RPBE": -0.251}, "adsorption energy at the step's foot": {"r²SCAN+rVV10": -3.806, "PBEsol": -4.086, "RPBE": -2.983}}, "agreement_between_methods": ["The barrier for hopping along the step's foot spans 0.034 eV among these 3 methods, or 15% of their mean size.", "The adsorption energy at the step's foot spans 1.103 eV among these 3 methods, or 30% of their mean size.", "Of descent by a hop and descent by exchange, descent by exchange is lower in r²SCAN+rVV10, PBEsol and RPBE."], "rates_per_second": {"about": "At 25, 100, 250 and 400 °C, for crossing one copy of that saddle from the site that its barrier counts from, by transition-state theory with no tunnelling or recrossing. Every method takes r²SCAN+rVV10's prefactors, which treat the adatom alone, on a held slab, as a quantum harmonic oscillator. The prefactors haven't been checked against measurements, and an error of 0.1 eV in a barrier changes a rate 49-fold at 25 °C and 5.6-fold at 400 °C.", "hopping on the terrace": {"prefactor": "1.7e12, 1.7e12, 1.7e12, 1.7e12 (from vibrations of 1.9, 1.9 and 3.3 THz at the site, and 2.0 and 3.5 THz across the saddle)", "r²SCAN+rVV10": "9.5e2, 6.9e4, 9.0e6, 1.3e8", "PBEsol": "8.8e2, 6.5e4, 8.6e6, 1.3e8", "RPBE": "5.5e3, 2.8e5, 2.5e7, 2.9e8", "fastest_over_slowest": "6.2, 4.3, 2.8, 2.2"}, "hopping along the step's foot": {"prefactor": "1.4e12, 1.4e12, 1.4e12, 1.4e12 (from vibrations of 1.4, 2.2 and 3.0 THz at the site, and 2.1 and 3.1 THz across the saddle)", "r²SCAN+rVV10": "1.2e8, 7.7e8, 6.7e9, 2.2e10", "PBEsol": "1.4e8, 8.7e8, 7.3e9, 2.4e10", "RPBE": "4.4e8, 2.2e9, 1.4e10, 4.0e10", "fastest_over_slowest": "3.8, 2.9, 2.1, 1.8"}, "descending by a hop": {"prefactor": "1.7e12, 1.7e12, 1.7e12, 1.7e12 (from vibrations of 1.9, 1.9 and 3.3 THz at the site, and 2.0 and 3.6 THz across the saddle)", "r²SCAN+rVV10": "1.3e-6, 5.8e-3, 8.2e1, 1.6e4", "PBEsol": "1.1e-6, 5.1e-3, 7.5e1, 1.5e4", "RPBE": "3.1e-4, 4.5e-1, 1.8e3, 1.8e5", "fastest_over_slowest": "2.7e2, 88, 24, 12"}, "descending by exchange": {"prefactor": "1.7e12, 1.7e12, 1.7e12, 1.7e12 (assumed to be that for hopping on the terrace, so these rates may be tenfold off or more)", "r²SCAN+rVV10": "1.6e2, 1.6e4, 3.3e6, 6.1e7", "PBEsol": "1.2e2, 1.3e4, 2.8e6, 5.4e7", "RPBE": "4.0e3, 2.2e5, 2.1e7, 2.6e8", "fastest_over_slowest": "33, 16, 7.4, 4.7"}}, "sites_and_saddles_in_r²SCAN+rVV10": {"terrace site": {"nearest_neighbours_A": "4 Cu at 2.64", "distance_beyond_the_edge's_row_A": -3.73, "height_over_the_edge's_row_A": 2.0, "most_displaced_atom_of_the_slab": "Cu, by 0.09 Å", "adatom's_Bader_charge_e": 0.07, "adatom's_Hirshfeld_moment_muB": 0.0, "change_in_the_work_function_eV": -0.03, "atoms_around_the_adatom_A": "Bi 0.00 0.00 0.00; Cu -1.30 -0.98 -2.07; Cu 1.31 -0.99 -2.06; Cu 1.30 1.56 -1.68; Cu -1.31 1.57 -1.67; Cu 0.00 0.57 -3.63"}, "saddle on the terrace": {"energy_over_the_terrace_site_eV": 0.547, "nearest_neighbours_A": "1 Cu at 2.50, 1 Cu at 2.51", "distance_beyond_the_edge's_row_A": -3.73, "height_over_the_edge's_row_A": 2.1, "most_displaced_atom_of_the_slab": "Cu, by 0.14 Å", "adatom's_Bader_charge_e": 0.08, "adatom's_Hirshfeld_moment_muB": 0.0, "change_in_the_work_function_eV": -0.06, "adatom's_rough_share_of_the_motion_along_the_path": 0.92, "atoms_around_the_adatom_A": "Bi 0.00 0.00 0.00; Cu 0.00 -1.03 -2.28; Cu 0.00 1.68 -1.87; Cu 2.49 1.52 -1.77; Cu -2.49 -0.93 -2.15; Cu -2.49 1.53 -1.77; Cu 2.49 -0.94 -2.15; Cu 1.26 0.58 -3.75; Cu -1.26 0.59 -3.75"}, "site at the brink": {"energy_over_the_terrace_site_eV": -0.036, "nearest_neighbours_A": "2 Cu at 2.63, 2 Cu at 2.64", "distance_beyond_the_edge's_row_A": -1.17, "height_over_the_edge's_row_A": 1.97, "most_displaced_atom_of_the_slab": "Cu, by 0.09 Å", "adatom's_Bader_charge_e": 0.05, "adatom's_Hirshfeld_moment_muB": 0.0, "change_in_the_work_function_eV": 0.02, "atoms_around_the_adatom_A": "Bi 0.00 0.00 0.00; Cu 1.29 1.51 -1.72; Cu -1.29 1.51 -1.72; Cu -1.30 -1.05 -2.05; Cu 1.30 -1.06 -2.04; Cu 0.00 0.52 -3.61"}, "saddle of the descent by a hop": {"energy_over_the_terrace_site_eV": 1.035, "nearest_neighbours_A": "2 Cu at 2.48", "distance_beyond_the_edge's_row_A": 0.71, "height_over_the_edge's_row_A": 1.94, "most_displaced_atom_of_the_slab": "Cu, by 0.10 Å", "adatom's_Bader_charge_e": 0.09, "adatom's_Hirshfeld_moment_muB": 0.0, "change_in_the_work_function_eV": 0.01, "adatom's_rough_share_of_the_motion_along_the_path": 0.95, "atoms_around_the_adatom_A": "Bi 0.00 0.00 0.00; Cu -1.36 -0.42 -2.03; Cu 1.36 -0.42 -2.03; Cu 0.00 1.20 -3.37; Cu -1.26 -2.86 -2.34; Cu 1.26 -2.86 -2.34; Cu 0.00 -1.34 -3.89"}, "saddle of the descent by exchange": {"energy_over_the_terrace_site_eV": 0.557, "nearest_neighbours_A": "2 Cu at 2.55, 1 Cu at 2.66, 1 Cu at 2.94", "distance_beyond_the_edge's_row_A": -0.75, "height_over_the_edge's_row_A": 1.63, "most_displaced_atom_of_the_slab": "Cu, by 1.30 Å, with its neighbours 1 Cu at 2.33, 1 Cu at 2.35, 1 Bi at 2.55, 1 Cu at 2.63 Å", "adatom's_Bader_charge_e": 0.06, "adatom's_Hirshfeld_moment_muB": 0.0, "change_in_the_work_function_eV": -0.07, "adatom's_rough_share_of_the_motion_along_the_path": 0.44, "atoms_around_the_adatom_A": "Bi 0.00 0.00 0.00; Cu -0.66 -1.62 -1.85; Cu -0.61 2.23 -1.08; Cu 1.95 1.11 -1.45; Cu 1.88 -1.42 -1.76; Cu 0.66 0.07 -3.31; Cu -2.94 1.05 -1.44; Cu -1.80 0.05 -3.33; Cu -3.12 -1.45 -1.81; Cu 0.72 2.57 -2.99"}, "site at the step's foot": {"energy_over_the_terrace_site_eV": -0.369, "nearest_neighbours_A": "1 Cu at 2.67, 1 Cu at 2.71, 1 Cu at 2.72, 2 Cu at 2.74", "distance_beyond_the_edge's_row_A": 2.6, "height_over_the_edge's_row_A": 0.4, "most_displaced_atom_of_the_slab": "Cu, by 0.07 Å", "adatom's_Bader_charge_e": 0.07, "adatom's_Hirshfeld_moment_muB": 0.0, "change_in_the_work_function_eV": -0.05, "atoms_around_the_adatom_A": "Bi 0.00 0.00 0.00; Cu 0.00 -2.56 -0.75; Cu 1.28 1.54 -1.83; Cu -1.28 1.56 -1.82; Cu -1.30 -0.94 -2.22; Cu 1.30 -0.94 -2.22; Cu -2.52 -2.50 -0.77; Cu 2.52 -2.50 -0.77; Cu 0.00 0.56 -3.80"}, "saddle along the step's foot": {"energy_over_the_terrace_site_eV": -0.127, "nearest_neighbours_A": "1 Cu at 2.61, 1 Cu at 2.65, 2 Cu at 2.74", "distance_beyond_the_edge's_row_A": 2.4, "height_over_the_edge's_row_A": 0.58, "most_displaced_atom_of_the_slab": "Cu, by 0.16 Å", "adatom's_Bader_charge_e": 0.08, "adatom's_Hirshfeld_moment_muB": 0.0, "change_in_the_work_function_eV": -0.03, "adatom's_rough_share_of_the_motion_along_the_path": 0.9, "atoms_around_the_adatom_A": "Bi 0.00 0.00 0.00; Cu 0.00 -0.74 -2.51; Cu 0.00 1.77 -1.98; Cu -1.26 -2.26 -0.90; Cu 1.27 -2.25 -0.90; Cu -2.52 -0.68 -2.33; Cu 2.53 -0.68 -2.34; Cu -2.51 1.78 -1.99; Cu 2.52 1.77 -2.00"}}, "clean_surface": {"work_function_eV": {"r²SCAN+rVV10": 4.56, "PBEsol": 4.6, "RPBE": 4.28}}, "free_atom": {"moment_muB": {"r²SCAN+rVV10": 3.0, "PBEsol": 3.0, "RPBE": 3.0}}, "run_times": ["r²SCAN+rVV10 relaxation of a bulk metal in the DFT code (1 atoms): 8 s on 8 vCPUs (AMD EPYC).", "r²SCAN+rVV10 relaxation of a clean slab (80 atoms): 394 s on 16 vCPUs (AMD EPYC).", "search for sites and paths on the learned potential PET-MAD-S v1.6.0 (81 atoms): 360 s on 8 vCPUs (AMD EPYC).", "r²SCAN+rVV10 single points that steer the search in the DFT code, 3 runs (81 atoms): 19 to 20 s each on one H100.", "search for sites and paths on the learned potential PET-MAD-S v1.6.0, corrected to the DFT points so far, 3 runs (81 atoms): 174 to 568 s each on 8 vCPUs (AMD EPYC).", "r²SCAN+rVV10 points that settle a minimum, and its search for lower states, in the DFT code, 3 runs (81 atoms): 41 to 56 s each on one H100.", "r²SCAN+rVV10 points that settle a saddle, and its search for lower states, in the DFT code, 4 runs (81 atoms): 43 to 59 s each on one H100.", "r²SCAN+rVV10 single point of a clean slab, with the search for lower states, in the DFT code (80 atoms): 399 s on 16 vCPUs (AMD EPYC).", "r²SCAN+rVV10 states of a free atom in the DFT code (1 atoms): 44 s on 8 vCPUs (AMD EPYC).", "r²SCAN+rVV10 single points for the adatom's vibrations in the DFT code, 6 runs (81 atoms): 22 to 33 s each on one H100.", "PBEsol relaxation of a bulk metal in the DFT code (1 atoms): 7 s on 8 vCPUs (AMD EPYC).", "PBEsol relaxation of a clean slab, 2 runs (80 atoms): 33 to 232 s each on 16 vCPUs (AMD EPYC).", "PBEsol single point of a clean slab, with the search for lower states, in the DFT code (80 atoms): 256 s on 16 vCPUs (AMD EPYC).", "PBEsol states of a free atom in the DFT code (1 atoms): 13 s on 8 vCPUs (AMD EPYC).", "PBEsol points that settle a minimum, and its search for lower states, in the DFT code, 3 runs (81 atoms): 28 to 45 s each on one H100.", "PBEsol points that settle a saddle, and its search for lower states, in the DFT code, 4 runs (81 atoms): 36 to 47 s each on one H100.", "RPBE relaxation of a bulk metal in the DFT code (1 atoms): 6 s on 8 vCPUs (AMD EPYC).", "RPBE relaxation of a clean slab, 2 runs (80 atoms): 34 to 230 s each on 16 vCPUs (AMD EPYC).", "RPBE single point of a clean slab, with the search for lower states, in the DFT code (80 atoms): 323 s on 16 vCPUs (AMD EPYC).", "RPBE states of a free atom in the DFT code (1 atoms): 14 s on 8 vCPUs (AMD EPYC).", "RPBE points that settle a minimum, and its search for lower states, in the DFT code, 3 runs (81 atoms): 34 to 38 s each on one H100.", "RPBE points that settle a saddle, and its search for lower states, in the DFT code, 4 runs (81 atoms): 32 to 49 s each on one H100."]}